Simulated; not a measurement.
{"series": "Reductive elimination of H–H from MH4, in the gas", "what_changes": "the central atom, M", "about": "These values are gathered from the members' own records, and the series may have further members that aren't given here. A pair of members is compared in the methods that have both. The methods disagree on it if two put it in opposite orders, each by more than any stated margin, and it's otherwise too close to tell if one is within that margin. Signs are counted likewise. A percentage is null where the mean size is within the margin. Agreement between methods doesn't show that they're right.", "quantities": [{"quantity": "the reaction's enthalpy at 298 K, in kJ/mol", "methods_and_checks": ["Single points, in Gaussian bases, on PBE0-D3(BJ) structures, with shared vibrational and spin–orbit terms. CCSD(T) is in a triple-zeta basis, with MP2's correction to quadruple zeta. A member may never have been made. The check that follows covers only the members that are marked as within it. On 16 measured enthalpies of reductive elimination (of H2, CH4, SiH4 or a halogen, mostly from groups 13 and 14), ωB97M-V is off by a mean of 11 kJ/mol (3.7%), and passes the marks that were set beforehand."], "members": [{"member": "SiH4", "note": "It's within the check.", "ωB97M-V": 235.3, "PBE0-D3(BJ)": 251.0, "r²SCAN-D4": 255.1, "ωB97M(2)": 240.9, "CCSD(T)": 236.6}, {"member": "GeH4", "ωB97M-V": 156.7, "PBE0-D3(BJ)": 171.8, "r²SCAN-D4": 176.1, "ωB97M(2)": 167.1, "CCSD(T)": 160.9}, {"member": "PbH4", "ωB97M-V": -13.3, "PBE0-D3(BJ)": -10.6, "r²SCAN-D4": -15.2, "ωB97M(2)": -14.2, "CCSD(T)": -22.1}], "agreement": {"margin": 4.0, "all methods": {"on_each_member's_sign": {"agree": 3, "disagree": 0}, "on_each_pair's_order": {"agree": 3, "disagree": 0}}, "PBE0-D3(BJ) against ωB97M-V": {"on_each_member's_sign": {"agree": 3, "disagree": 0}, "on_each_pair's_order": {"agree": 3, "disagree": 0}, "mean_difference": 11.2, "mean_absolute_difference_as_percent_of_the_mean_size": 8.3, "mean_absolute_difference_in_changes_between_members_as_percent_of_their_mean_size": 5.2}, "r²SCAN-D4 against ωB97M-V": {"on_each_member's_sign": {"agree": 3, "disagree": 0}, "on_each_pair's_order": {"agree": 3, "disagree": 0}, "mean_difference": 12.4, "mean_absolute_difference_as_percent_of_the_mean_size": 10.1, "mean_absolute_difference_in_changes_between_members_as_percent_of_their_mean_size": 8.7}, "ωB97M(2) against ωB97M-V": {"on_each_member's_sign": {"agree": 3, "disagree": 0}, "on_each_pair's_order": {"agree": 3, "disagree": 0}, "mean_difference": 5.03, "mean_absolute_difference_as_percent_of_the_mean_size": 4.2, "mean_absolute_difference_in_changes_between_members_as_percent_of_their_mean_size": 4.5}, "CCSD(T) against ωB97M-V": {"on_each_member's_sign": {"agree": 3, "disagree": 0}, "on_each_pair's_order": {"agree": 3, "disagree": 0}, "mean_difference": -1.1, "mean_absolute_difference_as_percent_of_the_mean_size": 3.5, "mean_absolute_difference_in_changes_between_members_as_percent_of_their_mean_size": 5.2}}}, {"quantity": "the saddle point's enthalpy over the separate reactants at 298 K, in kJ/mol", "methods_and_checks": ["Single points, in Gaussian bases, on PBE0-D3(BJ) structures, with shared vibrational and spin–orbit terms. CCSD(T) is in a triple-zeta basis, with MP2's correction to quadruple zeta. A member may never have been made. The check that follows covers only the members that are marked as within it. A check on 9 measured activation energies (of β-hydride elimination from alkyls of B, Al and Ga, and of the decay of SiH4, Si2H6 and GeH4) missed its marks, as only 5 gave a saddle in PBE0. With ωB97M-V added for such saddles, 9 of the same cases give one, and ωB97M-V is off by a mean of 10 kJ/mol (6.3%), and most on Si2H6, whose saddle lies under its products. Its changes between like molecules are 83% off, and too few are clear for a verdict."], "members": [{"member": "SiH4", "note": "It's within the check. In enthalpy the saddle lies below the separate products, so parting those takes more than this barrier.", "ωB97M-V": 233.6, "PBE0-D3(BJ)": 222.5, "r²SCAN-D4": 218.6, "ωB97M(2)": 243.5, "CCSD(T)": 238.6}, {"member": "GeH4", "note": "It's within the check.", "ωB97M-V": 208.0, "PBE0-D3(BJ)": 198.6, "r²SCAN-D4": 191.5, "ωB97M(2)": 216.4, "CCSD(T)": 205.1}, {"member": "PbH4", "ωB97M-V": 174.7, "PBE0-D3(BJ)": 160.6, "r²SCAN-D4": 150.6, "ωB97M(2)": 176.4, "CCSD(T)": 160.4}], "agreement": {"margin": 4.0, "all methods": {"on_each_member's_sign": {"agree": 3, "disagree": 0}, "on_each_pair's_order": {"agree": 3, "disagree": 0}}, "PBE0-D3(BJ) against ωB97M-V": {"on_each_member's_sign": {"agree": 3, "disagree": 0}, "on_each_pair's_order": {"agree": 3, "disagree": 0}, "mean_difference": -11.5, "mean_absolute_difference_as_percent_of_the_mean_size": 5.6, "mean_absolute_difference_in_changes_between_members_as_percent_of_their_mean_size": 8.0}, "r²SCAN-D4 against ωB97M-V": {"on_each_member's_sign": {"agree": 3, "disagree": 0}, "on_each_pair's_order": {"agree": 3, "disagree": 0}, "mean_difference": -18.5, "mean_absolute_difference_as_percent_of_the_mean_size": 9.0, "mean_absolute_difference_in_changes_between_members_as_percent_of_their_mean_size": 15.4}, "ωB97M(2) against ωB97M-V": {"on_each_member's_sign": {"agree": 3, "disagree": 0}, "on_each_pair's_order": {"agree": 3, "disagree": 0}, "mean_difference": 6.67, "mean_absolute_difference_as_percent_of_the_mean_size": 3.2, "mean_absolute_difference_in_changes_between_members_as_percent_of_their_mean_size": 13.9}, "CCSD(T) against ωB97M-V": {"on_each_member's_sign": {"agree": 3, "disagree": 0}, "on_each_pair's_order": {"agree": 3, "disagree": 0}, "mean_difference": -4.07, "mean_absolute_difference_as_percent_of_the_mean_size": 3.6, "mean_absolute_difference_in_changes_between_members_as_percent_of_their_mean_size": 32.8}}}]}